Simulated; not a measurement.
{"formula": "RhCu5", "space_group": "Cmmm", "property": "plasma frequency and Fermi velocity", "method": {"name": "r²SCAN", "program": "The DFT code and BoltzTraP2 26.3.1", "known_error": "In our tests on 28 metals, its plasma frequencies missed the measured ones by 13% in the median and were mostly too high, most of all in the magnets Fe and FeSn, at 1.7 and 2.6 times the measured."}, "notes": ["BoltzTraP2 interpolated the bands from 1156 irreducible k-points. The sums over the Fermi surface are at 300 K, without spin–orbit coupling. The plasma frequency is Drude's, unscreened. All electrons are taken to have one mean free path λ, which isn't calculated. Correlations that make electrons heavier are left out."], "values": {"plasma_frequency_eV": 4.81, "rms_fermi_velocity_1e5_m_per_s": 5.05, "resistivity_times_mean_free_path_1e-16_ohm_m2": 11.6, "lowest_plasma_frequency_eV": 4.21, "highest_plasma_frequency_eV": 5.43, "resistivity_times_mean_free_path_along_best_axis_1e-16_ohm_m2": 9.05, "resistivity_times_mean_free_path_along_worst_axis_1e-16_ohm_m2": 14.4}, "structure": {"cell": {"a": 3.695, "b": 10.633, "c": 3.635}, "sites": [["Rh", "2a", 0, 0, 0], ["Cu", "2c", 0.5, 0, 0.5], ["Cu", "4i", 0, 0.3305, 0], ["Cu", "4j", 0, 0.1695, 0.5]], "relaxed_in": "r²SCAN", "starting_structure": "a calculated one from the Alexandria database"}, "ground_state": {"method": "r²SCAN", "program": "dft", "energy_above_hull_meV_per_atom": 14, "magnetic_order": "none"}, "notes_on_the_results": {"notes": ["The plasma frequency is 5.43 eV along a, 4.72 along b and 4.21 along c, with a root mean square of 4.81. On their own k-mesh, these sums have 0.41 states per eV and atom at the Fermi level.", "The resistivity times λ is 9.05 × 10⁻¹⁶ Ω m² along a, 12.7 along b and 14.4 along c, with a harmonic mean of 11.6."]}, "run_times": {"this_property": ["r²SCAN single point with band energies, 3 runs (6 atoms, 648 k-points): from 12 s (bands at 170 k-points) to 21 s (bands at 320 k-points) on 4 vCPUs (AMD EPYC), summing to 52 s.", "r²SCAN single point with band energies, 2 runs (6 atoms, 648 k-points): 9 s (bands at 464 k-points) and 15 s (bands at 1,156 k-points) on 16 vCPUs (AMD EPYC).", "BoltzTraP2, band interpolation and Boltzmann transport, 3 runs (6 atoms, 5 bands): from 12 s (464 irreducible k-points) to 15 s (1,156 irreducible k-points) on 4 vCPUs (AMD EPYC), summing to 40 s.", "Together these used 13 vCPU-minutes."]}}